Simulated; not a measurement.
{"formula": "Sr2MgRh4Sb3", "space_group": "P-4m2", "property": "electric field gradients and quadrupole couplings", "method": {"name": "r²SCAN", "program": "dft", "known_error": "In our tests on 74 crystals, 83 quadrupole couplings of various elements lay typically 10% from the measured ones, and within 25% four times in five, though small ones can be far off."}, "notes": ["The gradients are for atoms at rest. Vzz is the tensor's principal value of largest size. A coupling is the size of eQVzz/h, for the isotope's tabulated quadrupole moment Q (Stone, IAEA, INDC(NDS)-0833, 2021). A site's number counts its element's sites in the structure's order.", "Spin–orbit coupling is left out, which can move the gradients at and beside Sb. In our tests it moved some heavy elements' by next to nothing, and Bi's in Bi₂Se₃ by over half."], "caution": "Some of these results are doubtful; see the notes after them.", "structure": {"cell": {"a": 4.412, "c": 11.038}, "sites": [["Sr", "2g", 0, 0.5, 0.2495], ["Mg", "1a", 0, 0, 0], ["Rh", "1c", 0.5, 0.5, 0.5], ["Rh", "1d", 0, 0, 0.5], ["Rh", "2g", 0, 0.5, 0.8673], ["Sb", "1b", 0.5, 0.5, 0], ["Sb", "2g", 0, 0.5, 0.6313]], "relaxed_in": "r²SCAN", "starting_structure": "a calculated one from the Alexandria database"}, "values": {"sites": {"Sr": {"Vzz_1e21_V_per_m2": 1.91, "asymmetry": 0.33, "isotope": "87Sr", "quadrupole_coupling_size_MHz": 14.1, "highest_NQR_line_MHz": 2.32}, "Mg": {"Vzz_1e21_V_per_m2": 0.55, "asymmetry": 0.0, "isotope": "25Mg", "quadrupole_coupling_size_MHz": 2.63, "highest_NQR_line_MHz": 0.79}, "Rh1": {"Vzz_1e21_V_per_m2": -2.3, "asymmetry": 0.0}, "Rh2": {"Vzz_1e21_V_per_m2": -0.71, "asymmetry": 0.0}, "Rh3": {"Vzz_1e21_V_per_m2": 9.33, "asymmetry": 0.37}, "Sb1": {"Vzz_1e21_V_per_m2": -5.12, "asymmetry": 0.0, "Vzz_axis": "along c", "isotope": "121Sb", "quadrupole_coupling_size_MHz": 67.2, "highest_NQR_line_MHz": 20.2}, "Sb2": {"Vzz_1e21_V_per_m2": -6.99, "asymmetry": 0.41, "Vzz_axis": "along c (towards a neighbouring Rh)", "isotope": "121Sb", "quadrupole_coupling_size_MHz": 91.8, "highest_NQR_line_MHz": 26.7}}}, "ground_state": {"method": "r²SCAN", "program": "dft", "energy_above_hull_meV_per_atom": 13, "magnetic_order": "none"}, "notes_on_the_results": {"notes": ["By Löwdin's projections, Sb1's p orbital along the axis of Vzz holds 1.22 electrons, and the two across it 1.24 each on average; Sb2's p orbital along the axis of Vzz holds 1.14 electrons, and the two across it 1.13 each on average. These counts move charge from anions to cations, so they compare only between sites with like neighbours, and to about 0.03 electron. In our tests an imbalance of under 0.2 electron followed the gradient poorly.", "At Sr, Mg, Rh1, Rh2 and Rh3, a coarser mesh of k-points may change the gradient by up to a quarter, or by 0.04 × 10²¹ V/m² where it is small."]}, "run_times": {"this_property": ["r²SCAN single point with electric field gradients (10 atoms, 1,960 k-points): 32 s on 16 vCPUs (AMD EPYC).", "r²SCAN single point with electric field gradients (10 atoms, 800 k-points): 55 s on 4 vCPUs (AMD EPYC).", "r²SCAN single point (10 atoms, 384 k-points): 42 s on 4 vCPUs (AMD EPYC).", "Together these used 15 vCPU-minutes."]}}